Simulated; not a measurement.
{"formula": "GdClF2", "space_group": "Cmcm", "property": "effective masses", "method": {"name": "r²SCAN without spin–orbit coupling or phonons, as the bare bands' conductivity masses, averaged over each edge's carriers at 300 K", "program": "The DFT code and BoltzTraP2 26.3.1"}, "notes": ["A carrier's mass is the harmonic mean over directions.", "The distance to the next band is the least at one k-point, among the states within 0.1 eV of the edge.", "A density-of-states mass is that of one band with both spins which would hold as many carriers.", "Spin–orbit coupling on its heavy atoms can change the masses markedly.", "The moments are held in their order, which a real crystal may have lost at 300 K. Another order, even of nearly the same energy, can halve or double a heavy mass.", "Values are capped at 50 mₑ. A heavier mass is only rough, and the interpolation's noise can make it far too light.", "Coordinates of k are in the reciprocal axes of the conventional cell.", "The remaining notes are on the crystal's structure and ground state.", "The gap of a halide in r²SCAN is typically 25 to 35% too narrow, by our tests.", "r²SCAN can choose the wrong magnetic order, or give one to a crystal that really has none."], "caution": "Some of these results are doubtful; see the notes after them.", "values": {"electron_mass_mₑ": "over 50", "electron_masses_by_direction_mₑ": {"along b": 39, "along c": "over 50", "along a": "over 50"}, "electron_density_of_states_mass_mₑ": 30, "effective_density_of_conduction_states_at_300_K_per_cm3": 4.2e+21, "conduction_bottom_at": "Γ", "distance_to_the_next_conduction_band_of_its_spin_eV": 0.0, "distance_to_the_conduction_bottom_of_the_other_spin_eV": 1.41, "hole_mass_mₑ": 2.4, "hole_masses_by_direction_mₑ": {"along c": 0.88, "along b": 13, "along a": 36}, "hole_density_of_states_mass_mₑ": 5.8, "effective_density_of_valence_states_at_300_K_per_cm3": 3.5e+20, "valence_top_at": "near k = (0.3, 0, 0)", "distance_to_the_next_valence_band_of_its_spin_eV": 0.52, "distance_to_the_valence_top_of_the_other_spin_eV": 0.04}, "structure": {"cell": {"a": 3.798, "b": 9.931, "c": 6.955}, "sites": [["Gd", "4c", 0, 0.238, 0.25], ["Cl", "4c", 0, 0.9535, 0.25], ["F", "8f", 0, 0.3199, 0.5668]], "relaxed_in": "r²SCAN", "starting_structure": "a calculated one, made by putting other elements into a structure from the Materials Project or the Crystallography Open Database and relaxing it with the learned potential PET-OMat"}, "ground_state": {"method": "r²SCAN", "program": "dft", "energy_above_hull_meV_per_atom": 0, "magnetic_order": "ferromagnetic", "kind_of_order_is_decided_in_this_method": false}, "notes_on_the_results": {"notes": ["Electrons, whose edge lies at Γ: 38.8 mₑ along b, 120 along c and 140 along a, with a harmonic mean of 73. Their density-of-states mass, that of one band with both spins which would hold as many carriers as all their valleys do, is 30.4 mₑ. At the edge's own wavevector, the next band of its spin lies 0.03 eV higher. Among the states within 0.1 eV of the edge, that vertical distance falls to zero. The other spin's edge lies about 1.41 eV higher.", "HSE06 puts the conduction bottom at zone-boundary point k = (0, 1, 0), so the electrons' masses may differ from these.", "The conduction bottom is probably gadolinium's empty 4f level, as it chiefly was in 161 of the 162 similar crystals with such heavy electrons whose edges we analysed. The electrons' masses then depend strongly on where that level falls, and in one repeat a second code's was nearly three times as heavy.", "The remaining notes are on the crystal's structure and ground state.", "The magnetic order is undecided, since the lowest states are too close to rank with confidence.", "The gap depends on the order: in r²SCAN and on the same k-points, another state, with opposed spins and no net moment, has a gap that is 0.06 eV wider."], "on_the_method": {"known_error": "We have no test on magnets or on bands as narrow as its electrons', whose masses depend strongly on the functional, and whose real carriers often hop as small polarons."}}, "run_times": {"this_property": ["r²SCAN single point with band energies, 5 runs (8 atoms, 288 k-points, spin-polarised): from 12 s (bands at 250 k-points) to 23 s (bands at 320 k-points) on 16 vCPUs (Intel Xeon), summing to 84 s.", "r²SCAN single point with band energies (8 atoms, 288 k-points, bands at 1 k-point, spin-polarised): 13 s on 4 vCPUs (AMD EPYC).", "BoltzTraP2, band interpolation and Boltzmann transport (8 atoms, 16 bands, 586 irreducible k-points): 9 s on 4 vCPUs (AMD EPYC).", "Together these used 24 vCPU-minutes."]}}